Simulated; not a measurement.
{"formula": "Sb", "space_group": "R-3m", "property": "dilute substitutional solute", "of": {"solute": "W"}, "method": {"name": "r²SCAN+rVV10 supercell, relaxed in a fixed cell and corrected for its strain", "program": "dft", "known_error": "In pure non-magnetic metals, plain r²SCAN missed 22 measured heats of solution by 0.13 eV on average and up to 0.5, 32 changes of volume by 0.6 Å³ and up to 3.8, with transition metals' the worst, and 18 bindings with a vacancy by 0.07 eV and up to 0.2, and all three heats at saturation were 0.3 to 0.7 eV too high."}, "notes": ["One atom of W took the place of one of Sb in a supercell of 50 atoms that repeats every 11.3 Å, and the atoms were relaxed in the fixed cell.", "No site between the atoms was calculated. Each relaxation kept its starting symmetry, so a lower form with less would have been missed. Zero-point motion and the entropy of vibrations are left out.", "The values leave out spin–orbit coupling."], "structure": {"cell": {"a": 4.327, "c": 11.343}, "sites": [["Sb", "6c", 0, 0, 0.2332]], "relaxed_in": "r²SCAN+rVV10", "starting_structure": "a measured one from the Crystallography Open Database"}, "values": {"replaces": "Sb", "heat_of_solution_from_its_element_eV": 3.2, "heat_of_solution_at_saturation_eV": 3.2, "change_of_volume_Å3_per_solute_atom": -19.6, "solute_moment_μB": 1.8}, "ground_state": {"method": "r²SCAN+rVV10", "program": "dft", "energy_above_hull_meV_per_atom": 0, "magnetic_order": "none"}, "notes_on_the_results": {"notes": ["Its heat of solution is 3.20 eV, counted from bcc W (space group Im-3m). None of the compounds of W that were calculated would form first, so the heat at saturation is the same. The higher that is, the less dissolves.", "Relaxing moves the nearest atoms: 6 Sb by 0.14 to 0.36 Å inwards. By the cell's stress and the host's bulk modulus, each atom of W would shrink the crystal by 19.6 Å³, or 64% of a mean atom's volume. For the fixed cell's strain, 0.03 eV has been taken off its energy there. For so large a misfit, larger cells changed the heats by up to 0.2 eV in our tests. The W has a moment of 1.80 μB. A real solute's may fluctuate or be screened, which this calculation can't show, and its size and heat depend on it.", "The whole cell has a net moment of 3.1 μB."]}, "run_times": {"this_property": ["Choice of a supercell: 4 s on 16 vCPUs (Intel Xeon).", "r²SCAN+rVV10 single point, 3 runs (2 atoms, 3,125 k-points): 6 to 8 s each on 4 vCPUs (Intel Xeon), summing to 21 s.", "r²SCAN+rVV10 single point, 2 runs (50 atoms, spin-polarised): 72 s (3×3×3 k-mesh) and 3.2 min (5×5×5 k-mesh) on 16 vCPUs (AMD EPYC).", "r²SCAN+rVV10 relaxation in a fixed cell, 3 runs (50 atoms, 3×3×3 k-mesh): from 54 s (5 steps) to 2.6 min (spin-polarised, 6 steps) on 16 vCPUs (AMD EPYC), summing to 5.0 min.", "Together these used 2.5 vCPU-hours.", "Its runs, timed or not, include those on the perfect crystal, but not any shared ones behind its elements' energies and its competing phases."]}}